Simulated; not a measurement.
{"formula": "Fe2GeO5", "space_group": "P-1", "property": "relaxed structure and formation energy", "method": {"name": "r²SCAN+U (U = 2.5 eV on Fe)", "program": "dft", "known_error": "On oxides and halides with a U in our tests, it missed measured formation enthalpies by 0.03 eV per atom and volumes by 1% on average. Its competing phases and elements may have used any of our builds. Put on one zero, their energies agreed within 0.13 meV per atom in nine of ten, but about one magnetic run in fifty ended in another state."}, "notes": ["A learned potential took the relaxation's first steps, and DFT finished it. No distortion of lower symmetry was looked for, except any that an order of spins or orbitals brings, so the crystal may be unstable against one.", "The hull is built from a list of measured and predicted phases of these elements, in the same method. Most of those were relaxed by a learned potential and then loosely by DFT, which in a few left the potential's cell as it was.", "The energies of the metals with a U, and of O₂, F₂ and Cl₂, each have a shift that is fitted to measured formation enthalpies.", "A label such as Fe1 counts that element's sites, in the structure's order.", "The formation energy is relative to Fe's fitted energy, diamond Ge and O₂'s fitted energy.", "In our tests on oxides, the gap in r²SCAN with a U missed measured ones by 0.5 eV on average, and was about as often too wide as too narrow.", "r²SCAN+U can choose the wrong magnetic order, or give one to a crystal that really has none."], "caution": "Some of these results are doubtful; see the notes after them.", "values": {"formation_energy_eV_per_atom": -1.755, "energy_above_hull_meV_per_atom": 28, "band_gap_eV": 2.0, "gap_is_direct": false, "least_direct_gap_eV": 2.23, "density_g_per_cm3": 4.95, "volume_Å3_per_atom": 11.07, "magnetic_order": "ferrimagnetic", "kind_of_order_is_decided_in_this_method": true, "net_moment_μB_per_formula_unit": 0.0, "dimensions_of_bonding": 3, "is_polar": false, "nearest_neighbours_Å": {"Ge–O": 1.75, "Fe–O": 1.94}, "neighbours": {"Fe1, Fe2, Fe3 and Fe4": "6 O at 1.94 to 2.12 Å [FeO₆ octahedron, angles 78 to 106°]", "Ge1 and Ge2": "4 O at 1.75 to 1.77 Å [GeO₄ tetrahedron, angles 105 to 113°]", "O1, O2, O4, O5, O6, O8, O9 and O10": "1 Ge at 1.75 to 1.77 Å and 2 Fe at 1.94 to 2.12 Å", "O3 and O7": "4 Fe at 1.99 to 2.11 Å"}, "shortest_distances_of_other_pairs_Å": {"Fe–Fe": 2.95, "Fe–Ge": 3.29, "Ge–Ge": 3.62}, "lowest_mixture_of_other_formulas": [{"formula": "Fe2O3", "space_group": "R-3c", "share_of_atoms": 0.625, "formation_energy_eV_per_atom": -1.703, "structure_is_from": "the Materials Project"}, {"formula": "GeO2", "space_group": "P4_2/mnm", "share_of_atoms": 0.375, "formation_energy_eV_per_atom": -1.917, "structure_is_from": "the Materials Project"}], "energy_above_that_mixture_meV_per_atom": 28}, "structure": {"cell": {"a": 5.939, "b": 7.556, "c": 8.384, "alpha": 74.11, "beta": 90.43, "gamma": 78.92}, "sites": [["Fe", "2i", 0.0402, 0.3327, 0.2962], ["Fe", "2i", 0.1348, 0.905, 0.3827], ["Fe", "2i", 0.3308, 0.1131, 0.0795], ["Fe", "2i", 0.4503, 0.7049, 0.6984], ["Ge", "2i", 0.2101, 0.7035, 0.0626], ["Ge", "2i", 0.3163, 0.2889, 0.6662], ["O", "2i", 0.0337, 0.2948, 0.0566], ["O", "2i", 0.0706, 0.2827, 0.5522], ["O", "2i", 0.1378, 0.8775, 0.6301], ["O", "2i", 0.1632, 0.8949, 0.1497], ["O", "2i", 0.2614, 0.4982, 0.7281], ["O", "2i", 0.2591, 0.5014, 0.235], ["O", "2i", 0.3168, 0.1251, 0.3139], ["O", "2i", 0.3733, 0.1047, 0.8519], ["O", "2i", 0.4419, 0.7148, 0.9345], ["O", "2i", 0.4465, 0.7281, 0.4558]], "relaxed_in": "r²SCAN+U (U = 2.5 eV on Fe)", "before_relaxation": {"source": "a calculated one from the Materials Cloud three-dimensional crystals database, as copied in the data set Massive Atomic Diversity", "space_group": "P-1", "cell": {"a": 5.865, "b": 7.551, "c": 8.48, "alpha": 73.51, "beta": 89.01, "gamma": 78.45}, "sites": [["Fe", "2i", 0.0435, 0.322, 0.2959], ["Fe", "2i", 0.1411, 0.895, 0.3843], ["Fe", "2i", 0.3359, 0.1142, 0.0803], ["Fe", "2i", 0.4502, 0.7034, 0.6999], ["Ge", "2i", 0.2012, 0.7034, 0.0638], ["Ge", "2i", 0.3071, 0.291, 0.6681], ["O", "2i", 0.0434, 0.2962, 0.0514], ["O", "2i", 0.0636, 0.2835, 0.5554], ["O", "2i", 0.1277, 0.8711, 0.6363], ["O", "2i", 0.1635, 0.8928, 0.1528], ["O", "2i", 0.2449, 0.5051, 0.7271], ["O", "2i", 0.2455, 0.4949, 0.2363], ["O", "2i", 0.3097, 0.1284, 0.3179], ["O", "2i", 0.3706, 0.1058, 0.8535], ["O", "2i", 0.4402, 0.7111, 0.9351], ["O", "2i", 0.4509, 0.7238, 0.4572]]}}, "notes_on_the_results": {"notes": ["Through its 6 O, each Fe shares edges with 4 to 5 Fe, and corners with 0 to 2 Fe (Fe–O–Fe 160 to 165°) and 3 to 5 Ge. Through its 4 O, each Ge shares corners with 8 Fe.", "Another structure of this formula, one from OQMD in space group Cmcm, lies 21 meV per atom above the crystal.", "Its opposed Fe moments are equal, as in an antiferromagnet, and it counts as ferrimagnetic only because no symmetry relates their sites.", "In rougher runs, whose k-points may differ, another magnetic order lies only 2.0 meV per Fe above the one that is given, and has a gap in r²SCAN+U that is about 0.3 eV wider.", "Occupations of the d shells' natural orbitals, out of 1 for each spin, with U = 2.5 eV on Fe: Fe1, majority 1.00 × 3, 0.99 × 2 and minority 0.28, 0.23, 0.09 × 2, 0.07; Fe2, majority 1.00 × 3, 0.99 × 2 and minority 0.26, 0.25, 0.09 × 2, 0.08; Fe3, majority 1.00 × 3, 0.99 × 2 and minority 0.27, 0.23, 0.10, 0.09, 0.07; Fe4, majority 1.00 × 3, 0.99 × 2 and minority 0.25 × 2, 0.09 × 2, 0.07.", "The band gap runs from the top of the valence bands at the zone-boundary point k = (0, 0.5, 0) in the spin of the positive moments to the bottom of the conduction bands at the zone-boundary point k = (0, 0.5, 0) in the other. The least direct gap within one spin lies at a point near k = (−0.02, 0.39, 0.28). Here k is in the reciprocal axes of the conventional cell."]}, "run_times": {"relaxation_and_ground_state": ["The learned potential PET-OMat, first guess at the structure, which DFT may not use (32 atoms): 10 s on 4 vCPUs (Intel Xeon).", "r²SCAN+U single point, 60 runs: from 8 s (32 atoms, 36 k-points, spin-polarised, light settings) to 77 s (64 atoms, 72 k-points, spin-polarised) on 16 vCPUs, summing to 23 min.", "r²SCAN+U relaxation, 4 runs (spin-polarised): from 20 s (32 atoms, 36 k-points, 5 steps) to 52 s (64 atoms, 16 k-points, 6 steps) on 16 vCPUs (AMD EPYC), summing to 1.9 min.", "r²SCAN+U single point with band energies, 2 runs (32 atoms, 144 k-points, spin-polarised): 55 s (bands at 115 k-points) and 59 s (bands at 38 k-points) on 16 vCPUs (AMD EPYC).", "Together these used 7.3 vCPU-hours."]}}